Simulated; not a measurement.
{"formula": "BaNpS3", "space_group": "Pnma", "property": "electric field gradients and quadrupole couplings", "method": {"name": "r²SCAN+rVV10", "program": "dft", "known_error": "In our tests on 74 crystals, none a known magnet or with a U, 83 quadrupole couplings lay typically 10% from the measured ones, but small ones can be far off, and in four salts with nearly degenerate d orbitals Fe's Mössbauer splittings were mostly 1.6 to 3 times too large."}, "notes": ["The gradients are for atoms at rest. Vzz is the tensor's principal value of largest size. A coupling is the size of eQVzz/h, for the isotope's tabulated quadrupole moment Q (Stone, IAEA, INDC(NDS)-0833, 2021). A site's number counts its element's sites in the structure's order.", "Spin–orbit coupling is left out, which can move the gradients at and beside Np. In our tests it moved some heavy elements' by next to nothing, and Bi's in Bi₂Se₃ by over half.", "The gradients are those of the magnetic state, whose order, uneven filling of the orbitals or slight distortion can give a site a gradient or an asymmetry that the structure's symmetry forbids. Where it makes a site's atoms differ, the largest is given. An NQR line leaves out the hyperfine field of that order, which would split it.", "The remaining notes are on the crystal's structure and ground state.", "A partly filled 5f shell has several states in r²SCAN, and a calculation can end in one that is up to 0.1 eV per atom above the lowest, with another gap and another ranking of the magnetic orders.", "The ground state's moments on neptunium are the spins alone, without the orbital moments that spin–orbit coupling brings. The real moments on neptunium, and their order, may be quite different, or they may vanish.", "r²SCAN puts the filled 5f levels of neptunium too high and the empty ones too low, so the real gap may be much wider than r²SCAN's.", "With spin–orbit coupling a gap in r²SCAN+rVV10 is usually too narrow, so it needn't be nearer the real one than the gap without.", "r²SCAN+rVV10 can choose the wrong magnetic order, or give one to a crystal that really has none."], "caution": "Some of these results are doubtful; see the notes after them.", "values": {"sites": {"Ba": {"Vzz_1e21_V_per_m2": -4.52, "asymmetry": 0.18, "isotope": "137Ba", "quadrupole_coupling_size_MHz": 25.8, "highest_NQR_line_MHz": 13.0}, "Np": {"Vzz_1e21_V_per_m2": null}, "S1": {"Vzz_1e21_V_per_m2": 0.23, "asymmetry": 0.35, "Vzz_axis": "at 82° to its shortest bond (to Np)", "isotope": "33S", "quadrupole_coupling_size_MHz": 0.381, "highest_NQR_line_MHz": 0.194}, "S2": {"Vzz_1e21_V_per_m2": 1.26, "asymmetry": 0.64, "Vzz_axis": "at 83° to its shortest bond (to Np)", "isotope": "33S", "quadrupole_coupling_size_MHz": 2.11, "highest_NQR_line_MHz": 1.12}}}, "structure": {"cell": {"a": 7.437, "b": 10.329, "c": 7.206}, "sites": [["Ba", "4c", 0.0591, 0.25, 0.4841], ["Np", "4a", 0, 0, 0], ["S", "4c", 0.48, 0.25, 0.5869], ["S", "8d", 0.2038, 0.5458, 0.7024]], "relaxed_in": "r²SCAN+rVV10", "starting_structure": "a guess, made by putting other elements into another crystal's structure, and relaxing or resizing it with learned potentials"}, "ground_state": {"method": "r²SCAN+rVV10", "program": "dft", "energy_above_hull_meV_per_atom": 0, "magnetic_order": "ferromagnetic"}, "notes_on_the_results": {"notes": ["In 10²¹ V/m², Vzz comes out as −2.95 (asymmetry 0.83) at Np. That isn't given as a value, since the f shell may be partly filled, and this calculation can't be relied on for which of its orbitals are filled.", "By Löwdin's projections, S1's p orbital along the axis of Vzz holds 1.57 electrons, and the two across it 1.53 each on average; S2's p orbital along the axis of Vzz holds 1.57 electrons, and the two across it 1.53 each on average. These counts move charge from anions to cations, so they compare only between sites with like neighbours, and to about 0.03 electron. In our tests an imbalance of under 0.2 electron followed the gradient poorly.", "Where the asymmetry is near 1, Vzz's sign and axis say little."]}, "run_times": {"this_property": ["r²SCAN+rVV10 single point with electric field gradients (20 atoms, 80 k-points, spin-polarised): 5.3 min on 16 vCPUs (Intel Xeon).", "r²SCAN+rVV10 single point (20 atoms, 80 k-points, spin-polarised): 5.0 min on 16 vCPUs (Intel Xeon).", "Together these used 2.7 vCPU-hours."]}}